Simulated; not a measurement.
{"formula": "C14H14O2S2", "space_group": "C2/c", "property": "refractive index and optical absorption", "method": {"name": "r²SCAN+rVV10 by independent particles, moved to HSE06's gap, without excitons, local fields, phonons or spin–orbit coupling", "program": "dft", "known_error": "In our tests on three crystals of molecules or rare-gas atoms the refractive index was 6 to 9% too high, partly because their relaxed cells are denser than the measured ones."}, "notes": ["Local fields, which are strong in a molecule or a molecular ion, would lower the index most along its bonds, and can halve the birefringence, though they hardly changed a carbonate's.", "The onsets rest on HSE06's gap, which is too narrow in such crystals, and leave out excitons, which lower a real edge and so take back much of that error, or reverse it. In our two tests, that gap lay 0.3 and 0.4 eV above the measured edge of absorption.", "The remaining notes are on the crystal's structure and ground state.", "In a crystal of molecules, the gap in r²SCAN+rVV10 was typically 35 to 45% narrower than by G₀W₀ in our tests."], "values": {"refractive_index_at_long_wavelengths": 1.85, "electronic_permittivity": 3.42, "refractive_index_at_589_nm": 1.91, "refractive_index_at_589_nm_by_polarisation": {"at 42° from c": 1.65, "along b": 1.96, "at 15° from a": 2.1}, "birefringence_at_long_wavelengths": 0.363, "birefringence_at_589_nm": 0.447, "abbe_number": 17, "onset_of_direct_absorption_at_1_per_μm_eV": 4.0, "onset_above_band_gap_eV": 0.04, "onset_of_direct_absorption_at_10_per_μm_eV": 4.04, "direct_absorption_at_589_nm_per_μm": 0, "efficiency_of_an_ideal_solar_cell_0.5_μm_thick_by_direct_absorption_percent": 0.0}, "structure": {"cell": {"a": 17.401, "b": 8.941, "c": 8.824, "beta": 117.01}, "sites": [["C", "8f", 0.0341, 0.242, 0.2297], ["C", "8f", 0.0352, 0.0367, 0.7308], ["C", "8f", 0.0656, 0.104, 0.2117], ["C", "8f", 0.0906, 0.1433, 0.7043], ["C", "8f", 0.1354, 0.3758, 0.9302], ["C", "8f", 0.1477, 0.0619, 0.6707], ["C", "8f", 0.2194, 0.1045, 0.6345], ["H", "8f", 0.0612, 0.3451, 0.2106], ["H", "8f", 0.0977, 0.3192, 0.9831], ["H", "8f", 0.1315, 0.4961, 0.9459], ["H", "8f", 0.2026, 0.34, 0.9941], ["H", "8f", 0.2063, 0.0714, 0.5057], ["H", "8f", 0.2291, 0.2251, 0.6475], ["H", "8f", 0.2214, 0.4522, 0.2774], ["O", "8f", 0.1334, 0.088, 0.1742], ["S", "8f", 0.089, 0.3386, 0.7041]], "relaxed_in": "r²SCAN+rVV10", "starting_structure": "a measured one from the Crystallography Open Database"}, "ground_state": {"method": "r²SCAN+rVV10", "program": "dft", "energy_above_hull_meV_per_atom": 178, "magnetic_order": "none"}, "notes_on_the_results": {"notes": ["Every transition is moved up by 0.76 eV, which makes the least direct gap 4.00 eV, as in HSE06. The band gap in HSE06 is 3.95 eV, and without phonons nothing is absorbed between the two.", "The transition across r²SCAN+rVV10's least direct gap, at Γ, is forbidden or nearly so: its Kane energy 2|p|²/m is under 0.01 eV. The first transition at that point whose mean Kane energy is 1 eV or more lies 0.09 eV higher. But absorption is strong just above that gap, so the transition across the least direct gap doesn't describe the edge.", "Some polarisation reaches 1 per μm at 4.00 eV, and at 4.45 eV all of them do, a spread of 0.45 eV. The first polarisation lies at 22° from a and the last nearly perpendicular to the ab plane, 75° apart.", "Up to 11 eV, the mean ε₂, smoothed by 0.1 eV, has 7 peaks, of which the lowest in energy and the most prominent are 5.0 at 4.1 eV, 3.2 at 4.9 eV, 2.7 at 6.2 eV and 2.3 at 7.4 eV.", "The remaining notes are on the crystal's structure and ground state.", "Its volume ends 8% smaller than in the measured structure from which it began. The calculation leaves out thermal and zero-point expansion."]}, "run_times": {"this_property": ["HSE06 single point with band energies (64 atoms, 12 k-points, bands at 7 k-points): 32 s on 16 vCPUs (Intel Xeon).", "r²SCAN+rVV10 single point with independent-particle optics (64 atoms, 30 k-points, 245 bands, k·p interpolation between the k-points): 26 s on 16 vCPUs (AMD EPYC).", "r²SCAN+rVV10 single point with independent-particle optics (64 atoms, 30 k-points, 1 k-point for the optics, 89 empty bands): 33 s on 16 vCPUs (Intel Xeon).", "Together these used 24 vCPU-minutes."]}}